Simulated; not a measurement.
{"formula": "PtS2", "space_group": "R-3m", "property": "point defect", "of": {"defect": "Cl on S's site"}, "method": {"name": "r²SCAN+rVV10 supercell at one k-point, searched from several starting structures in PBEsol, corrected for its size, and set against HSE06's band edges", "program": "VASP 6.6.1, with our DFT code for the band edges and the permittivity, and pydefect 0.10.1 for the correction"}, "notes": ["Charges from +1 to −3 were calculated, in a supercell of 48 atoms whose images lie 10.2 Å apart. There, at one mean-value k-point, away from Γ, VASP relaxed 15 defect structures with PBEsol, and then, with r²SCAN+rVV10, the best at each charge that the defect held. A relaxation stops, often at its first step in the second functional, once it is predicted to gain under 4 meV more in the first or 8 meV in the second, and that gain is counted. One that runs out of steps may have up to 50 meV left. The size correction (after Kumagai and Oba) uses a static permittivity of 4.1 to 13.3 by axis.", "Cl₂ is taken as no richer than at 1000 K and 1 bar, and all else is at 0 K.", "The remaining notes are on the crystal's structure and ground state.", "The gap in r²SCAN+rVV10 is typically 20 to 30% too narrow, by our tests."], "caution": "Some of these results are doubtful; see the notes after them.", "values": {"host_band_gap_eV": 2.07, "stable_charges": [1, 0, -1], "transition_levels": [{"charges": "+1/0", "above_valence_band_eV": 1.3, "below_conduction_band_eV": 0.78}, {"charges": "0/-1", "above_valence_band_eV": 1.83, "below_conduction_band_eV": 0.24}], "formation_energy_with_fermi_level_at_valence_band_top_eV": {"+1": 0.18, "0": 1.48, "-1": 3.31, "-2": 5.55, "-3": 7.93}, "formation_energy_with_fermi_level_in_mid_gap_eV": 1.22, "growth_for_these_energies": {"favours_the_defect": "most", "chemical_potentials_from_elements_at_0_K_eV": {"Cl": -1.2, "S": -0.18}, "in_equilibrium_with": ["Cl₂ gas at 1000 K and 1 bar", "solid PtS from the Materials Project"]}, "unpaired_electrons": {"+1": 0, "0": 1, "-1": null}, "capture_of_a_carrier": {"charge_before": 0, "captures": "hole", "zero_phonon_line_eV": 1.3, "relaxation_energy_eV": 0.46, "mean_phonon_energy_meV": 25, "huang_rhys_factor": 18.4, "classical_barrier_to_nonradiative_capture_eV": 0.38, "emission_peak_if_radiative_eV": 0.84, "emission_width_at_300_K_eV": 0.38}}, "structure": {"cell": {"a": 3.523, "c": 18.561}, "sites": [["Pt", "3a", 0, 0, 0], ["S", "6c", 0, 0, 0.4005]], "relaxed_in": "r²SCAN+rVV10", "starting_structure": "a calculated one from the Alexandria database"}, "ground_state": {"method": "r²SCAN+rVV10", "program": "our DFT code", "energy_above_hull_meV_per_atom": 38, "magnetic_order": "none"}, "notes_on_the_results": {"notes": ["Aligned by the mean electrostatic potential, HSE06's valence-band top lies 0.30 eV below r²SCAN+rVV10's, and its conduction-band bottom 0.28 eV above r²SCAN+rVV10's, whose gap is 1.49 eV with the supercell's settings. These values leave out spin–orbit coupling, which widens the ground state's gap by 0.03 eV. Unless it is said below, a deep level stays put while those edges move, so its depth changes by that edge's shift.", "At a charge of +1, it has 3 Pt at 2.49 Å, where S had 3 Pt at 2.39 Å. At a charge of 0, with one unpaired electron and 78% of the atoms' spin on one Pt and one S, it has 3 Pt at 2.45 to 2.93 Å, where S had 3 Pt at 2.39 Å, and lies 0.5 Å off the site. At a charge of −1, it has 2 Pt at 2.45 to 2.47 Å, where S had 3 Pt at 2.39 Å (of which 1 Pt is now 3.13 Å away), and lies 0.6 Å off the site.", "At a charge of −3 it or the atoms near it can rearrange, but the best such structure that was found misses being stable by 0.47 eV where it comes nearest: it has 1 Pt at 2.38 Å, where S had 3 Pt at 2.39 Å (of which 2 Pt are now 3.23 Å away), and lies 1.2 Å off the site.", "At a charge of 0 the defect can capture a hole from the valence-band top, which frees 1.30 eV. The atoms then move, by 3.7 amu^½ Å in mass-weighted distance, and give 0.46 eV to phonons, so the emission peaks at 0.84 eV. By the forces that set off that motion, the phonons' mean energy is 25 meV, and so the Huang–Rhys factor is 18. That makes the band 0.25 eV wide at half its height in the cold, and 0.38 eV at 300 K. The two states' parabolas cross 0.38 eV up, which is the classical barrier to capture without light. Any error in HSE06's gap passes into these energies. Stiff modes rule the phonons' mean energy, so the Huang–Rhys factor is a lower bound. In our tests in GaN, this method's emission peaks were 0.15 to 0.9 eV too low.", "The spin isn't settled, since with two unpaired electrons the charge of −1 lies only about 0.04 eV higher than with none.", "At a charge of −2, where it isn't stable, the last carriers may be the band's own, which only so small a cell holds near the defect. The level (0/−1) lies inside r²SCAN's own conduction band, and would leave the gap if it moved with that edge to HSE06's. Each charge's spin was chosen at a k-point that splits degenerate levels, and in PBEsol unless another came close there, so a higher one may be the true one. Only the nearest neighbours are listed, so longer bonds may be left out.", "The remaining notes are on the crystal's structure and ground state.", "The crystal lies 38 meV per atom above another structure of this formula, a measured one (COD 1541044) in space group P-3m1."], "on_the_method": {"known_error": "Twenty donors' levels were 0.15 eV from measured ones on average, but the seven deeper than 0.1 eV were 0.4 off and the worst 1.4; formation energies were 0.5 eV off for Schottky and Frenkel pairs, nearly all in halides, and a like calculation of neutral oxygen vacancies was 0.8 eV off."}}, "run_times": {"this_property": ["Our DFT code, r²SCAN single point, 2 runs (3 atoms): 3 s (196 k-points) and 5 s (578 k-points) on 4 vCPUs (AMD EPYC).", "Our DFT code, r²SCAN single point with band energies, 3 runs (3 atoms, 196 k-points): from 3 s (bands at 100 k-points) to 5 s (bands at 70 k-points) on 4 vCPUs (AMD EPYC), summing to 11 s.", "Our DFT code, HSE06 single point with band energies (3 atoms, 196 k-points, bands at 6 k-points): 31 s on 16 vCPUs (AMD EPYC).", "Our DFT code, r²SCAN single point with band energies (3 atoms, 256 k-points, bands at 4 k-points): 5 s on 4 vCPUs (AMD EPYC).", "Our DFT code, r²SCAN DFPT Γ-point phonons, permittivity and Born charges with their ground state (3 atoms, 256 k-points, further k-points of its own for the field's response): 29 s on 4 vCPUs (AMD EPYC).", "pydefect, finite-size charge corrections, 22 runs: 2 to 3 s each on 4 vCPUs, summing to 49 s.", "Its runs, timed or not, include those on the perfect crystal, and any on an element, but not those behind its hull of competing phases."]}}